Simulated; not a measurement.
{"formula": "C10H12CdN4O4", "space_group": "P-1", "property": "orbital make-up of the electronic states", "method": {"name": "r²SCAN+rVV10, with Löwdin's projections of the states", "program": "our DFT code", "known_error": "In our tests on 61 crystals, our DFT code and VASP agreed within 0.05 eV on a centre and 1 point on a share nine times in ten, but another choice of orbitals often changes a share by 10 to 60% of itself, and typically moves a centre by 0.1 eV, or by 0.3 for an early metal's d and 0.7 for a metal's p."}, "notes": ["Our DFT code projects the states on free atoms' orbitals, made orthogonal by Löwdin's method, and our own script averages over energy, so counts and shares are approximate.", "A shell's centre is the mean energy of the middle 80% of its filled states, over all its element's atoms, and its marks are the means around their 10% and 90% points. Its count includes its share of the bonds, so a formally empty shell has one too.", "In our tests against measurement (in arXiv:1505.05245 and arXiv:2007.11150), r²SCAN put the d states of Zn and Cd 1.6 to 3.2 eV too high.", "Energies are from the valence-band top, and states are counted down to −12 eV, or −17 for Cd 4d. A shell may have gaps between its marks, so its centre is a mean and needn't be a level. Weight in a distant band can pull a mark far out, and the centre too.", "The shares of the highest filled and the lowest empty state are means over any states that are degenerate with them. Those within 0.3 eV can differ, since a flatter band nearby can outweigh that state.", "The rest of the states lies in shells that aren't named, such as most elements' outer s, or in no orbital, as between the atoms. Most metals' empty p shells aren't projected on, so their neighbours' counts and shares take in part of that weight.", "The remaining notes are on the crystal's structure and ground state.", "The gap in r²SCAN+rVV10 is typically 20 to 30% too narrow, by our tests."], "caution": "Some of these results are doubtful; see the notes after them.", "structure": {"cell": {"a": 5.011, "b": 6.731, "c": 10.36, "alpha": 74.21, "beta": 84.81, "gamma": 68.72}, "sites": [["Cd", "1a", 0, 0, 0], ["C", "2i", 0.0427, 0.0159, 0.4304], ["C", "2i", 0.0324, 0.0615, 0.669], ["C", "2i", 0.2157, 0.133, 0.3636], ["C", "2i", 0.3647, 0.319, 0.9058], ["C", "2i", 0.456, 0.4723, 0.7907], ["O", "2i", 0.133, 0.2934, 0.8931], ["O", "2i", 0.4786, 0.7725, 0.9891], ["N", "2i", 0.0842, 0.0047, 0.2141], ["N", "2i", 0.2334, 0.1225, 0.2355], ["H", "2i", 0.1632, 0.1607, 0.6626], ["H", "2i", 0.3289, 0.6403, 0.7959], ["H", "2i", 0.3246, 0.2211, 0.3983], ["H", "2i", 0.3483, 0.1813, 0.1542], ["H", "2i", 0.3183, 0.5534, 0.2013], ["H", "2i", 0.5922, 0.5469, 0.3049]], "relaxed_in": "r²SCAN+rVV10", "starting_structure": "a measured one from the Crystallography Open Database"}, "values": {"filled_shells": {"Cd 4d": {"electrons_per_atom": 10.0, "centre_eV": -6.16, "lower_mark_eV": -7.2, "upper_mark_eV": -4.3}, "C 2p": {"electrons_per_atom": 2.7, "centre_eV": -4.86, "lower_mark_eV": -9.1, "upper_mark_eV": -1.0}, "O 2p": {"electrons_per_atom": 4.8, "centre_eV": -2.96, "lower_mark_eV": -7.2, "upper_mark_eV": -0.5}, "N 2p": {"electrons_per_atom": 3.4, "centre_eV": -5.16, "lower_mark_eV": -10.2, "upper_mark_eV": -1.0}, "H 1s": {"electrons_per_atom": 0.6, "centre_eV": -5.79, "lower_mark_eV": -9.8, "upper_mark_eV": -3.4}}, "shares_within_0.3_eV_of_the_valence_band_top_percent": {"C 2p": 53, "O 2p": 25, "N 2p": 20, "Cd 4d": 1, "H 1s": 1, "the rest": 1}, "shares_within_0.3_eV_of_the_conduction_band_bottom_percent": {"N 2p": 44, "C 2p": 41, "H 1s": 2, "O 2p": 1, "the rest": 12}, "shares_of_the_highest_filled_state_percent": {"C 2p": 69, "N 2p": 26, "O 2p": 4, "the rest": 1}, "shares_of_the_lowest_empty_state_percent": {"N 2p": 43, "C 2p": 33, "H 1s": 5, "O 2p": 2, "the rest": 18}}, "ground_state": {"method": "r²SCAN+rVV10", "program": "our DFT code", "energy_above_hull_meV_per_atom": 179, "magnetic_order": "none"}, "notes_on_the_results": {"notes": ["What a shell has below the lowest energy that is counted, as in the 2s bands of N, O and F, is left out, so its count can be short. That limit may run through a band here, so the marks and centres of N 2p may depend on it.", "The remaining notes are on the crystal's structure and ground state.", "Its volume ends 7% smaller and its cell's b ends 7% shorter than in the measured structure from which it began. The calculation leaves out thermal and zero-point expansion."]}, "run_times": {"this_property": ["Our DFT code, r²SCAN+rVV10 single point with density of states (31 atoms, 72 k-points, 648-point k-mesh for the density of states): 51 s on 16 vCPUs (AMD EPYC)."]}}